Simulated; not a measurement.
{"formula": "La2PdCu3Zn4", "space_group": "P-4m2", "property": "plasma frequency and Fermi velocity", "method": {"name": "r²SCAN", "program": "The DFT code and BoltzTraP2 26.3.1", "known_error": "In our tests on 28 metals, its plasma frequencies missed the measured ones by 13% in the median and were mostly too high, most of all in the magnets Fe and FeSn, at 1.7 and 2.6 times the measured."}, "notes": ["BoltzTraP2 interpolated the bands from 720 irreducible k-points. The sums over the Fermi surface are at 300 K, without spin–orbit coupling. The plasma frequency is Drude's, unscreened. All electrons are taken to have one mean free path λ, which isn't calculated. Correlations that make electrons heavier are left out."], "structure": {"cell": {"a": 4.384, "c": 9.595}, "sites": [["La", "2g", 0, 0.5, 0.2465], ["Pd", "1a", 0, 0, 0], ["Cu", "1b", 0.5, 0.5, 0], ["Cu", "2g", 0, 0.5, 0.6192], ["Zn", "1c", 0.5, 0.5, 0.5], ["Zn", "1d", 0, 0, 0.5], ["Zn", "2g", 0, 0.5, 0.872]], "relaxed_in": "r²SCAN", "starting_structure": "a calculated one from the Alexandria database"}, "values": {"plasma_frequency_eV": 3.97, "rms_fermi_velocity_1e5_m_per_s": 4.18, "resistivity_times_mean_free_path_1e-16_ohm_m2": 14.3, "lowest_plasma_frequency_eV": 3.11, "highest_plasma_frequency_eV": 4.34, "resistivity_times_mean_free_path_along_best_axis_1e-16_ohm_m2": 11.7, "resistivity_times_mean_free_path_along_worst_axis_1e-16_ohm_m2": 26.0}, "ground_state": {"method": "r²SCAN", "program": "dft", "energy_above_hull_meV_per_atom": 67, "magnetic_order": "none"}, "notes_on_the_results": {"notes": ["The plasma frequency is 4.34 eV in the ab plane and 3.11 along c, with a root mean square of 3.97. On their own k-mesh, these sums have 0.64 states per eV and atom at the Fermi level.", "The resistivity times λ is 11.7 × 10⁻¹⁶ Ω m² in the ab plane and 26.0 along c, with a harmonic mean of 14.3."]}, "run_times": {"this_property": ["r²SCAN single point with band energies (10 atoms, 256 k-points, bands at 50 k-points): 32 s on 4 vCPUs (Intel Xeon).", "r²SCAN single point with band energies, 6 runs (10 atoms, 256 k-points): from 17 s (bands at 126 k-points) to 43 s (bands at 720 k-points) on 16 vCPUs, summing to 3.2 min.", "BoltzTraP2, band interpolation and Boltzmann transport, 4 runs (10 atoms, 10 bands): from 5 s (50 irreducible k-points) to 8 s (720 irreducible k-points) on 4 vCPUs (AMD EPYC), summing to 23 s.", "Together these used 54 vCPU-minutes."]}}